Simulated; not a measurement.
{"formula": "Bi2PdIrO8", "space_group": "P2/m", "property": "relaxed structure and formation energy", "method": {"name": "r²SCAN", "program": "The DFT code, and the DFT code for spin–orbit coupling, in r²SCAN's locally collinear form", "known_error": "On oxides and halides in our tests, it missed measured formation enthalpies by 0.07 eV per atom and volumes by 1% on average. Its competing phases and elements may have used any of our builds. Put on one zero, their energies agreed within 0.13 meV per atom in nine of ten, but about one magnetic run in fifty ended in another state."}, "notes": ["The values with spin–orbit coupling rest on a further run, with no atom moved and the spins started along c. All the others leave it out. In our tests on four compounds of Pb, formation energies lay 0.12 eV per atom below measured enthalpies on average without the coupling, and 0.03 below with it.", "The hull is built from a list of measured and predicted phases of these elements, in the same method. Most of those were relaxed by a learned potential and then loosely by DFT, which in a few left the potential's cell as it was.", "In our tests the cohesive energies of 22 transition metals missed by 0.4 eV per atom on average, and a compound carries its elements' errors in proportion.", "Without spin–orbit coupling, which lowers free atoms of Tl, Pb, Bi and Po, the cohesive energy is too high.", "The states at the Fermi level are averaged over about 0.1 eV.", "A label such as O1 counts that element's sites, in the structure's order.", "Our list of phases has no other structure of this formula, so none was compared.", "Without a U, r²SCAN can turn an insulating oxide or halide with moments into a metal.", "The magnetic orders were compared without spin–orbit coupling, which is strong on Ir, and can change which is lowest.", "r²SCAN can give a metal moments that are too large, or that the real one lacks, and can choose the wrong order."], "structure": {"cell": {"a": 4.852, "b": 6.651, "c": 4.885, "beta": 90.67}, "sites": [["Bi", "2i", 0, 0.2473, 0], ["Pd", "1g", 0.5, 0, 0.5], ["Ir", "1h", 0.5, 0.5, 0.5], ["O", "2m", 0.2145, 0, 0.201], ["O", "2n", 0.2343, 0.5, 0.2135], ["O", "4o", 0.3179, 0.2575, 0.6647]], "relaxed_in": "r²SCAN", "before_relaxation": {"source": "a calculated one from the Alexandria database", "space_group": "P2/m", "cell": {"a": 4.89, "b": 6.72, "c": 4.981, "beta": 90.9}, "sites": [["Bi", "2i", 0, 0.2482, 0], ["Pd", "1g", 0.5, 0, 0.5], ["Ir", "1h", 0.5, 0.5, 0.5], ["O", "2m", 0.2296, 0, 0.185], ["O", "2n", 0.2656, 0.5, 0.1913], ["O", "4o", 0.2998, 0.2603, 0.6436]]}}, "values": {"formation_energy_eV_per_atom": -0.822, "energy_above_hull_meV_per_atom": 118, "cohesive_energy_eV_per_atom": 4.03, "band_gap_eV": 0.0, "states_at_fermi_level_per_eV_per_atom": 0.25, "unenhanced_sommerfeld_coefficient_mJ_per_K2_per_mol_of_atoms": 0.58, "density_g_per_cm3": 8.9, "volume_Å3_per_atom": 13.14, "magnetic_order": "antiferromagnetic", "kind_of_order_is_decided_in_this_method": true, "net_moment_μB_per_formula_unit": 0.0, "formation_energy_with_spin_orbit_eV_per_atom": -0.75, "band_gap_with_spin_orbit_eV": 0.0, "states_at_fermi_level_with_spin_orbit_per_eV_per_atom": 0.27, "dimensions_of_bonding": 3, "is_polar": false, "nearest_neighbours_Å": {"Ir–O": 1.89, "Pd–O": 2.0, "Bi–O": 2.17}, "neighbours": {"Bi": "6 O (2 at 2.17, 2 at 2.26 and 2 at 2.28 Å) [BiO₆ octahedron, angles 82 to 97°]", "Pd": "6 O (2 at 2.00 and 4 at 2.09 Å) [PdO₆ octahedron, angles 70 to 110°]", "Ir": "6 O (2 at 1.89 and 4 at 2.01 Å) [IrO₆ octahedron, angles 73 to 107°]", "O1": "1 Pd at 2.00 Å and 2 Bi at 2.17 Å", "O2": "1 Ir at 1.89 Å and 2 Bi at 2.28 Å", "O3": "1 Ir at 2.01 Å, 1 Pd at 2.09 Å and 1 Bi at 2.26 Å"}, "shortest_distances_of_other_pairs_Å": {"Bi–Bi": 3.29, "Pd–Ir": 3.33, "Bi–Pd": 3.8, "Bi–Ir": 3.81}, "lowest_mixture_of_other_formulas": [{"formula": "Bi3Ir3O11", "space_group": "Pn-3", "share_of_atoms": 0.472, "formation_energy_eV_per_atom": -1.102, "structure_is_from": "the Materials Project"}, {"formula": "Bi3Pd3O11", "space_group": "Pn-3", "share_of_atoms": 0.472, "formation_energy_eV_per_atom": -0.884, "structure_is_by_analogy": true}, {"formula": "O2", "space_group": "C2/m", "share_of_atoms": 0.056, "formation_energy_eV_per_atom": -0.028, "structure_is_from": "the Materials Project"}], "energy_above_that_mixture_meV_per_atom": 118}, "notes_on_the_results": {"notes": ["DFT reaches this structure both by itself and after a learned potential has taken the relaxation's first steps. No distortion of lower symmetry was looked for, except any that an order of spins or orbitals brings, so the crystal may be unstable against one.", "Through its 6 O, Bi shares edges with 2 Bi, and corners with 4 Pd and 4 Ir. Through its 6 O, Pd shares edges with 2 Ir, and corners with 8 Bi. Through its 6 O, Ir shares edges with 2 Pd, and corners with 8 Bi.", "The formation energy is relative to rhombohedral Bi, fcc Pd (ferromagnetic in r²SCAN, unlike the real metal; the moments lower that metal by about 10 meV per Pd atom), fcc Ir and O₂ molecules.", "The spins' common axis was held where it started, and another may be lower in energy.", "With spin–orbit coupling, Ir's spin density can point many ways within each atom, and r²SCAN has no unique form for that. The run with it takes the locally collinear form, which follows the spin's direction at each point. The gap and Ir's spin can depend strongly on that choice, and on the code. The projected form, which is the DFT code's default and takes only the spin along one axis, tends to give narrower gaps, and the multicollinear form wider ones. None is known to be the most accurate. We haven't tested this form's energies or densities of states against another code."]}, "run_times": {"relaxation_and_ground_state": ["The learned potential PET-MAD, first guess at the structure, which DFT may not use (12 atoms): 13 s on 4 vCPUs (AMD EPYC).", "r²SCAN single point, 3 runs (12 atoms): from 9 s (60 k-points, spin-polarised) to 17 s (72 k-points, spin-polarised) on 4 vCPUs, summing to 38 s.", "r²SCAN single point, 11 runs (spin-polarised, light settings): from 5 s (12 atoms, 200 k-points) to 16 s (24 atoms, 100 k-points) on 16 vCPUs, summing to 1.8 min.", "r²SCAN relaxation, 7 runs: from 10 s (12 atoms, 96 k-points, spin-polarised, 6 steps) to 64 s (24 atoms, 288 k-points, spin-polarised, 4 steps) on 16 vCPUs (AMD EPYC), summing to 3.8 min.", "r²SCAN single point with band energies (24 atoms, 288 k-points, bands at 234 k-points, spin-polarised): 74 s on 16 vCPUs (AMD EPYC).", "r²SCAN single point (24 atoms, 75 k-points, with the density of states on a finer mesh, spin-polarised): 57 s on 16 vCPUs (Intel Xeon).", "r²SCAN+SOC single point (24 atoms, 75 k-points, with the density of states on a finer mesh): 8.1 min on 16 vCPUs (Intel Xeon).", "Together these used 4.3 vCPU-hours."]}}